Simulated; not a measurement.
{"formula": "Ca6Sb2AsP", "space_group": "P2_1/c", "property": "point defect", "of": {"defect": "C on P's site"}, "method": {"name": "HSE06 supercell at one k-point, with the atoms held where r²SCAN+rVV10 left them after a search in PBEsol, and corrected for its size", "program": "VASP 6.6.1, with our DFT code for the band gap and the permittivities, and pydefect 0.10.1 for the correction", "known_error": "Only two deep acceptors' levels were checked, which were 0.06 and 0.13 eV deeper than measured; it binds localised holes less deeply than our study in r²SCAN, by up to 2 eV in the widest gaps."}, "notes": ["Charges from +1 to −1 were calculated, in a supercell of 60 atoms whose images lie 10.8 Å apart. There, at one mean-value k-point, away from Γ, VASP relaxed ten defect structures with PBEsol, and then, with r²SCAN+rVV10, the best at each charge that the defect held. A relaxation stops, often at its first step in the second functional, once it is predicted to gain under 4 meV more in the first or 8 meV in the second, and that gain is counted. One that runs out of steps may have up to 50 meV left. The size correction (after Kumagai and Oba) uses a static permittivity of 16 to 28 by axis.", "Each charge's spin was chosen at a k-point that splits degenerate levels, and in PBEsol unless another came close there, so a higher one may be the true one. Only the nearest neighbours are listed, so longer bonds may be left out.", "The remaining notes are on the crystal's structure and ground state.", "The gap in r²SCAN+rVV10 is typically 20 to 30% too narrow, by our tests."], "caution": "Some of these results are doubtful; see the notes after them.", "structure": {"cell": {"a": 7.446, "b": 7.862, "c": 12.933, "beta": 125.13}, "sites": [["Ca", "4e", 0.1357, 0.1926, 0.4413], ["Ca", "4e", 0.251, 0.6976, 0.4402], ["Ca", "4e", 0.3712, 0.0525, 0.2526], ["Sb", "4e", 0.2296, 0.0696, 0.7498], ["As", "2a", 0, 0, 0], ["P", "2d", 0.5, 0, 0.5]], "relaxed_in": "r²SCAN+rVV10", "starting_structure": "a calculated one from the Alexandria database"}, "values": {"host_band_gap_eV": 1.69, "stable_charges": [1, 0, -1], "transition_levels": [{"charges": "+1/0", "above_valence_band_eV": 0.24, "below_conduction_band_eV": 1.45}, {"charges": "0/-1", "above_valence_band_eV": 0.79, "below_conduction_band_eV": 0.91}]}, "ground_state": {"method": "r²SCAN+rVV10", "program": "our DFT code", "energy_above_hull_meV_per_atom": 13, "magnetic_order": "none"}, "notes_on_the_results": {"notes": ["VASP then ran HSE06 on four of the defect's structures and on the perfect cell, with the atoms held. Those are the states that were stable in r²SCAN or might become so, and the hybrid hasn't tested any other charge. The valence-band top is the perfect cell's highest level, moved by r²SCAN's step from its k-point to the true top, and the gap of 1.7 eV is HSE06's by our DFT code. These values leave out spin–orbit coupling, which narrows the ground state's gap by 0.07 eV.", "As the Fermi level rises through the gap, the defect's charge goes from +1 to 0, then −1. (+1/0) lies 0.24 eV above the valence-band top and 1.45 eV below the conduction-band bottom. (0/−1) lies 0.79 eV above the valence-band top and 0.91 eV below the conduction-band bottom.", "Counting from the valence-band top, the study from r²SCAN+rVV10's energies, in the same gap, has (+1/0) unsettled at 0.19 eV; (0/−1) at 0.77 eV. That study's energy at a charge of 0 isn't plain r²SCAN's, whose self-interaction tends to spread a carrier. The trapped hole's energy is taken from its orbital, as calculated in the same structure without that carrier.", "At a charge of −1, it has 6 Ca at 2.53 to 2.61 Å, where P had 6 Ca at 2.79 to 2.84 Å. At a charge of 0, with one unpaired electron and 72% of the atoms' spin on one C, it has 6 Ca at 2.57 to 2.70 Å, where P had 6 Ca at 2.79 to 2.84 Å. At a charge of +1, with two unpaired electrons and 72% of the atoms' spin on one C, it has 6 Ca at 2.66 to 2.76 Å, where P had 6 Ca at 2.79 to 2.84 Å.", "With self-interaction taken out, the study in r²SCAN traps a hole 0.77 eV from the valence-band top, at a charge of 0. Methods can differ by half an eV or more on such a carrier, even on one structure.", "At a charge of +1 at least one starting structure didn't settle, or rearranged the whole cell, and is left out."]}, "run_times": {"this_property": ["Our DFT code, r²SCAN single point (20 atoms, 18 k-points): 20 s on 4 vCPUs (AMD EPYC).", "Our DFT code, r²SCAN single point (20 atoms, 72 k-points): 15 s on 16 vCPUs (AMD EPYC).", "Our DFT code, r²SCAN single point with band energies (20 atoms, 18 k-points, bands at 53 k-points): 15 s on 16 vCPUs (AMD EPYC).", "Our DFT code, r²SCAN single point with band energies (20 atoms, 18 k-points, bands at 5 k-points): 20 s on 4 vCPUs (AMD EPYC).", "Our DFT code, HSE06 single point (20 atoms, 24 k-points): 3.8 min on 32 vCPUs (AMD EPYC).", "Our DFT code, r²SCAN single point with band energies (20 atoms, 36 k-points, bands at 4 k-points): 11 s on 16 vCPUs (AMD EPYC).", "Our DFT code, r²SCAN DFPT Γ-point phonons, permittivity and Born charges with their ground state (20 atoms, 36 k-points, further k-points of its own for the field's response): 3.1 min on 16 vCPUs (Intel Xeon).", "pydefect, finite-size charge corrections, 17 runs: 2 to 5 s each on 4 vCPUs (AMD EPYC), summing to 54 s.", "Its runs, timed or not, include those on the perfect crystal, and the semilocal search for the defect's structures."]}}